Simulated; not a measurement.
{"formula": "Sr2Cu2HfS5", "space_group": "C2/m", "property": "relaxed structure and formation energy", "method": {"name": "r²SCAN", "program": "dft", "known_error": "On compounds other than oxides and halides in our tests, it missed measured formation enthalpies by 0.06 eV per atom and volumes by 1.6% on average. Its competing phases and elements may have used any of our builds. Put on one zero, their energies agreed within 0.13 meV per atom in nine of ten, but about one magnetic run in fifty ended in another state."}, "notes": ["A learned potential took the relaxation's first steps, and DFT finished it. No distortion of lower symmetry was looked for, except any that an order of spins or orbitals brings, so the crystal may be unstable against one.", "The values with spin–orbit coupling rest on a further run, with no atom moved. All the others leave it out.", "The hull is built from a list of measured and predicted phases of these elements, in the same method. Most of those were relaxed by a learned potential and then loosely by DFT, which in a few left the potential's cell as it was.", "In our tests the cohesive energies of 22 transition metals missed by 0.4 eV per atom on average, and a compound carries its elements' errors in proportion.", "A label such as S1 counts that element's sites, in the structure's order.", "Our list of phases has no other structure of this formula, so none was compared.", "r²SCAN puts Cu's and Ag's filled d levels too high, so such a compound's gap is typically 0.6 to 1.1 eV too narrow, and can close."], "caution": "Some of these results are doubtful; see the notes after them.", "structure": {"cell": {"a": 13.05, "b": 3.863, "c": 9.147, "beta": 116.62}, "sites": [["Sr", "4i", 0.1737, 0, 0.7039], ["Cu", "4i", 0.4434, 0, 0.7055], ["Hf", "2a", 0, 0, 0], ["S", "2d", 0, 0.5, 0.5], ["S", "4i", 0.1532, 0, 0.2974], ["S", "4i", 0.3863, 0, 0.0558]], "relaxed_in": "r²SCAN", "before_relaxation": {"source": "a calculated one, made by putting other elements into a structure from the Materials Project or the Crystallography Open Database and relaxing it with the learned potential PET-OMat", "space_group": "C2/m", "cell": {"a": 12.997, "b": 3.879, "c": 9.192, "beta": 116.34}, "sites": [["Sr", "4i", 0.1723, 0, 0.707], ["Cu", "4i", 0.4435, 0, 0.7081], ["Hf", "2a", 0, 0, 0], ["S", "2d", 0, 0.5, 0.5], ["S", "4i", 0.1536, 0, 0.2952], ["S", "4i", 0.3854, 0, 0.0554]]}}, "values": {"formation_energy_eV_per_atom": -1.634, "energy_above_hull_meV_per_atom": 0, "cohesive_energy_eV_per_atom": 4.88, "band_gap_eV": 0.4, "gap_is_direct": false, "least_direct_gap_eV": 0.67, "density_g_per_cm3": 5.16, "volume_Å3_per_atom": 20.61, "magnetic_order": "none", "formation_energy_with_spin_orbit_eV_per_atom": -1.632, "band_gap_with_spin_orbit_eV": 0.4, "least_direct_gap_with_spin_orbit_eV": 0.67, "dimensions_of_bonding": 3, "is_polar": false, "nearest_neighbours_Å": {"Cu–S": 2.3, "Hf–S": 2.55, "Sr–S": 2.93}, "neighbours": {"Sr": "8 S at 2.93 to 3.61 Å and 3 Cu (1 at 3.51 and 2 at 3.58 Å) [1 more S at 4.26 Å]", "Cu": "4 S (2 at 2.30, 1 at 2.31 and 1 at 2.32 Å) and 2 Hf at 3.12 Å [CuS₄ tetrahedron, angles 104 to 114°]", "Hf": "6 S (2 at 2.55 and 4 at 2.62 Å) and 4 Cu at 3.12 Å [HfS₆ octahedron, angles 85 to 95°]", "S1": "2 Cu at 2.31 Å (180° apart) and 4 Sr at 2.93 Å", "S2": "2 Cu at 2.30 Å (114° apart), 1 Hf at 2.55 Å and 3 Sr (2 at 2.98 and 1 at 3.61 Å)", "S3": "1 Cu at 2.32 Å, 2 Hf at 2.62 Å and 3 Sr (1 at 3.17 and 2 at 3.27 Å)"}, "shortest_distances_of_other_pairs_Å": {"Sr–Sr": 3.86, "Cu–Cu": 3.86, "Hf–Hf": 3.86}, "lowest_mixture_of_other_formulas": [{"formula": "SrHfS3", "space_group": "Pnma", "share_of_atoms": 0.5, "formation_energy_eV_per_atom": -2.097, "structure_is_from": "OQMD"}, {"formula": "Cu3S2", "space_group": "P-42_1m", "share_of_atoms": 0.25, "formation_energy_eV_per_atom": -0.267, "structure_is_by_analogy": true}, {"formula": "SrS", "space_group": "Fm-3m", "share_of_atoms": 0.2, "formation_energy_eV_per_atom": -2.464, "structure_is_from": "the Materials Project"}, {"formula": "Cu", "share_of_atoms": 0.05}], "energy_above_that_mixture_meV_per_atom": -25}, "notes_on_the_results": {"notes": ["With a gap as narrow as this crystal's, r²SCAN can put the wrong valley lowest, as it does in Ge.", "Through its 8 S, Sr shares faces with 2 Sr, edges with 5 Sr, 5 Cu and 3 Hf, and corners with 2 Sr, 3 Cu and 3 Hf. Through its 4 S, Cu shares edges with 5 Sr and 2 Hf, and corners with 3 Sr and 3 Cu (Cu–S–Cu 114 to 180°). Through its 6 S, Hf shares edges with 6 Sr, 4 Cu and 2 Hf, and corners with 6 Sr.", "The formation energy is relative to fcc Sr (ferromagnetic in r²SCAN, unlike the real metal; the moments lower that metal by about 8 meV per Sr atom), fcc Cu, hcp Hf and orthorhombic S₈.", "The relaxed crystal is itself among the listed phases, one built by analogy with a form of Sr₂Cu₂US₅.", "No moments survive from a start with parallel spins.", "The band gap is indirect, from Γ to the zone-boundary point k = (1, 0, 0). The least direct gap lies at Γ. Here k is in the reciprocal axes of the conventional cell."]}, "run_times": {"relaxation_and_ground_state": ["r²SCAN single point, 4 runs (10 atoms): from 9 s (81 k-points) to 18 s (240 k-points) on 4 vCPUs (AMD EPYC), summing to 54 s.", "r²SCAN relaxation (10 atoms, 108 k-points, 4 steps): 8 s on 16 vCPUs (AMD EPYC).", "r²SCAN single point with band energies (10 atoms, 108 k-points, bands at 168 k-points): 13 s on 16 vCPUs (AMD EPYC).", "r²SCAN single point with band energies, 2 runs (10 atoms, 108 k-points): 12 s (bands at 22 k-points) and 12 s (bands at 10 k-points) on 4 vCPUs (AMD EPYC).", "r²SCAN+SOC single point with band energies (10 atoms, 81 k-points, bands at 12 k-points): 12 s on 16 vCPUs (AMD EPYC).", "Together these used 14 vCPU-minutes."]}}